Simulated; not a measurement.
{"subject": "A step of wet etching: the B–O bond of BF₂–OSi(OH)₃, attacked in water by water, helped by NH₃, with 3 further water molecules", "context": "The cluster is a free molecule that stands for one site of borosilicate glass, with no lattice to hold it. The etchant is met in ammonia and the SC-1 clean. Clusters and etchants are crossed systematically, so this needn't be a workable etch, and one step's rate isn't a film's etch rate.", "cluster_smiles": "O[Si](O)(O)[O:2][B:1](F)F", "etchant_smiles": "[OH2:3].N", "numbered_atoms": "1 is the centre, 2 leaves it, and 3 or an atom like it attacks. Protons on N, O, S and halogens are free to move, so the names are of the starting forms.", "total_charge": 0, "method": {"search": "A learned potential (OrbMol-v2), with a correction for the solvent that we fitted to DFT, searched at random for the complexes, intermediates and saddles, with protons passing directly or by way of the other molecules. It kept only paths on which the named etchant breaks the named bond, though a water may bind the centre too, and which leave the cluster's other bonds whole. So an attack by another of the molecules, on another bond or on a capping group may be faster. Most of that search ran on a quicker network that we taught to copy the potential, which then refined the lowest. All structures are closed shells, so no path by way of radicals, or of the solid's own electrons and holes, was searched.", "structures_and_vibrations": "B3LYP-D4 in PySCF, in a C-PCM continuum of water with SMD's radii (but at least 2 Å for metals), then converged the lowest candidates, followed each saddle downhill to both its ends by relaxations in short steps, and gave the vibrations, by differences of its forces. Its basis is def2-SVP on H to F, and def2-TZVP on heavier atoms without the main groups' f functions, with diffuse functions on N, chalcogens and halogens. Every structure, vibration and energy here is from DFT or beyond. ", "energies": "Final energies are single points by PySCF, in the def2-TZVPD basis with density fitting, in SMD's continuum of water at 25 °C, with SMD18's radii for Br and I and at least 2 Å for each metal. Elements past Kr have def2's scalar-relativistic core potentials, and there is no other relativity, no spin–orbit coupling and no counterpoise correction. The second continuum is C-PCM, with 1.2 times the van der Waals radii (1.32 Å for H, and at least 2.4 Å for metals) and no surface tensions. The values in a vacuum are on the same structures. There most ions with two or more negative charges don't bind their last electrons, which only the basis holds in. CCSD(T) is a composite estimate of its basis limit in a vacuum, with ωB97M-V's solvation energy added: Hartree–Fock in quadruple zeta, MP2's correlation extrapolated from triple and quadruple zeta (both by PySCF), and Psi4's DLPNO-CCSD(T) less its local MP2 in triple zeta, with its normal cut-offs, but for a tight one on pairs and looser ones on triples. The bases are jun-cc-pV(n+d)Z for H, B to F and Al to Cl, cc-pwCVnZ for the d block, and aug-cc-pwCVnZ less its highest diffuse shell for the heavier p block, with core potentials from Cu on. The d block's outer cores and the heavier p block's d shells are correlated, and other cores are frozen. On 14 small reactions of ours, the local approximation was 0.014 eV (0.6% of their mean size) from canonical CCSD(T) on average, and at most 0.04 eV (3%), and bound every complex a little too weakly.", "charges_and_bond_orders": "Charges, Wiberg's bond orders (both in intrinsic atomic orbitals) and frontier levels are ωB97M-V's in SMD. Atoms are numbered by their lines in that point's own structure, and angles are in degrees.", "free_energies": "A free energy adds to each method's energy the zero-point and thermal terms of a rigid rotor and harmonic oscillator, with Grimme's free-rotor entropy for soft modes, at 1 mol/L. Each state is the lowest arrangement that was found for it, with no symmetry number or entropy of conformers, so values are for one bond. Changes of conformer and of hydrogen bonds, the moves of protons away from an intermediate's centre or within the reactants' and products' complexes, and a metal's uptake of water are all taken to be fast.", "barriers_and_rates": "The barrier is the largest rise in free energy along the path, from the separate reactants, their complex, or any intermediate that is reached before that rise's top. B3LYP-D4, with estimated thermal terms, judges which minima off the path are so reached. But where such a minimum seemed deep enough to raise the barrier, and its way in lay within about 30 kJ/mol of that top, ωB97M-V at 25 °C settles it for all methods. Every method's barrier is along the path that is lowest by ωB97M-V, which needn't be its own lowest. Rates are Eyring's, with no tunnelling or recrossing. The continuum is that of pure water at 25 °C at every temperature, which is a rough stand-in for a hot or concentrated bath, and its own entropy is counted in the energy. Bringing molecules together costs a gas's entropy here, so a barrier from the separate reactants probably grows too fast with temperature, by roughly 15 kJ/mol in 100 K, and these rates give no reliable activation energy."}, "known_errors": "These calculations missed their check against measurements, in every method. On 31 measured rates of molecules in water, ωB97M-V's barriers are 13 kJ/mol (17%) off on average, which is over a hundredfold in rate. It orders 49 of 53 clearly different pairs of molecules' rates rightly, but its differences are about as far off as the measured ones are large. Against 19 etch rates of Si, Ge and their compounds, each taken as one site's barrier, it's 27 kJ/mol (30%) off, and orders only 16 of 21 clear pairs rightly, so it doesn't predict selectivities. Its 22 activation energies are 30 kJ/mol (51%) too low on average. No molecule tested an oxidation, fluoride's attack on Si, or any bond of Si or Ge but Si–O, and nothing tested HfO₂, ZrO₂, a low-k film or any III–V compound but AlN. For four reactions of fluoroborates, ωB97M-V's barriers are 16 kJ/mol (17%) off on average. Water's own path also runs in such a bath, so a barrier above water's doesn't mean that this etchant slows the step. In our own tests, three new searches in place of the one, with an earlier and less thorough way of following them up, moved 102 barriers by 4 kJ/mol (6%) on average, 13 of them by over 10, and by at most 26. Converging and vibrating the structures again in a triple-zeta basis on every atom moved 21 smaller cases' barriers by 1.2 kJ/mol (1.4%) on average, and by at most 4. The forces leave out the grid's response. Adding it, on a finer grid, moved 34 structures' free energies by 0.3 kJ/mol on average (0.4% of a typical barrier), and by at most 3.", "separate_reactants": {"about": "The zero of every level is the cluster alone at 1 mol/L, and the etchant together with its waters at 1 mol/L, each in the continuum.", "cluster": {"centre": "B6", "centre's_charge": 1.18, "centre's_neighbours": [{"atoms": "B6–O5", "group": "O(Si), which leaves", "length_ang": 1.337, "bond_order": 1.03, "charge": -0.87, "hydrogen_bonds_accepted": 0}, {"atoms": "B6–F7", "group": "F", "length_ang": 1.334, "bond_order": 0.87, "charge": -0.44, "hydrogen_bonds_accepted": 0, "angle_from_the_leaving_atom": 121}, {"atoms": "B6–F8", "group": "F", "length_ang": 1.338, "bond_order": 0.86, "charge": -0.44, "hydrogen_bonds_accepted": 0, "angle_from_the_leaving_atom": 123}], "highest_filled_eV": -11.896, "lowest_empty_eV": 0.485}, "etchant_with_its_waters": {"molecules": "NH₃ + 4 H₂O", "highest_filled_eV": -10.638, "imaginary_modes_counted_as_real_per_cm": ["34i"]}}, "mechanism": "associative: the centre takes a new group, and the bond breaks afterwards", "lowest_path_found": [{"point": "the reactants' complex", "molecules": "BSiH₂O₄F₂⁻ + NH₄⁺ + 4 H₂O", "free_energy_at_25_C_kJ_per_mol": {"ωB97M-V": 8.5, "PBE0-D3(BJ)": 3.2, "r²SCAN-D4": -2.5, "LC-ωPBE-D3(BJ)": 6.8, "ωB97M-V in C-PCM": 13.1}, "energy_without_thermal_terms_by_ωB97M-V_kJ_per_mol": -59.6, "centre": "B6", "centre's_charge": 1.13, "centre's_neighbours": [{"atoms": "B6–O5", "group": "O(Si), which leaves", "length_ang": 1.33, "bond_order": 1.07, "charge": -0.87, "hydrogen_bonds_accepted": 0}, {"atoms": "B6–F7", "group": "F", "length_ang": 1.341, "bond_order": 0.86, "charge": -0.44, "hydrogen_bonds_accepted": 0, "angle_from_the_leaving_atom": 121}, {"atoms": "B6–F8", "group": "F", "length_ang": 1.342, "bond_order": 0.85, "charge": -0.44, "hydrogen_bonds_accepted": 0, "angle_from_the_leaving_atom": 124}], "imaginary_modes_counted_as_real_per_cm": ["10i"]}, {"point": "held point 1", "what": "No lower saddle was found for this part, in which B6–O11 forms, H17 moves from O12 to O3 and H23 moves from O11 to O12. In its place this is the structure relaxed with B6–O11 held apart, from which DFT falls to the bonded side when it's let go.", "force_left_on_that_bond_eV_per_ang": 0.05, "free_energy_at_25_C_kJ_per_mol": {"ωB97M-V": 6.9, "PBE0-D3(BJ)": 0.9, "r²SCAN-D4": -4.3, "LC-ωPBE-D3(BJ)": 4.7, "ωB97M-V in C-PCM": 9.3}, "energy_without_thermal_terms_by_ωB97M-V_kJ_per_mol": -59.7, "note": "By ωB97M-V, with the thermal terms, it lies under a neighbouring minimum, and so is no barrier from that side.", "centre": "B6", "centre's_charge": 1.13, "centre's_neighbours": [{"atoms": "B6–O5", "group": "O(Si), which leaves", "length_ang": 1.328, "bond_order": 1.07, "charge": -0.87, "hydrogen_bonds_accepted": 0}, {"atoms": "B6–F7", "group": "F", "length_ang": 1.342, "bond_order": 0.85, "charge": -0.44, "hydrogen_bonds_accepted": 0, "angle_from_the_leaving_atom": 124}, {"atoms": "B6–F8", "group": "F", "length_ang": 1.342, "bond_order": 0.85, "charge": -0.44, "hydrogen_bonds_accepted": 0, "angle_from_the_leaving_atom": 121}, {"atoms": "B6–O11", "group": "OH₂", "length_ang": 3.098, "bond_order": 0.03, "charge": -0.77, "hydrogen_bonds_accepted": 1, "angle_from_the_leaving_atom": 90}]}, {"point": "intermediate 1", "what": "an adduct", "molecules": "BSiH₄O₅F₂⁻ + NH₄⁺ + 3 H₂O", "free_energy_at_25_C_kJ_per_mol": {"ωB97M-V": -76.3, "PBE0-D3(BJ)": -78.9, "r²SCAN-D4": -82.2, "LC-ωPBE-D3(BJ)": -81.6, "ωB97M-V in C-PCM": -74.2}, "energy_without_thermal_terms_by_ωB97M-V_kJ_per_mol": -159.4, "centre": "B6", "centre's_charge": 1.0, "centre's_neighbours": [{"atoms": "B6–O5", "group": "O(Si), which leaves", "length_ang": 1.438, "bond_order": 0.8, "charge": -0.92, "hydrogen_bonds_accepted": 0}, {"atoms": "B6–F7", "group": "F", "length_ang": 1.43, "bond_order": 0.7, "charge": -0.53, "hydrogen_bonds_accepted": 0, "angle_from_the_leaving_atom": 110}, {"atoms": "B6–F8", "group": "F", "length_ang": 1.433, "bond_order": 0.7, "charge": -0.53, "hydrogen_bonds_accepted": 0, "angle_from_the_leaving_atom": 112}, {"atoms": "B6–O11", "group": "OH", "length_ang": 1.472, "bond_order": 0.74, "charge": -0.75, "hydrogen_bonds_accepted": 2, "angle_from_the_leaving_atom": 109}]}, {"point": "saddle 1", "what": "Between the two ends of its descents, H24 moves from O12 to O5.", "unstable_mode_per_cm": "446i", "that_mode_mostly_changes": ["O5–H24", "O12–H24"], "free_energy_at_25_C_kJ_per_mol": {"ωB97M-V": -9.9, "PBE0-D3(BJ)": -19.2, "r²SCAN-D4": -28.6, "LC-ωPBE-D3(BJ)": -18.4, "ωB97M-V in C-PCM": 1.4}, "energy_without_thermal_terms_by_ωB97M-V_kJ_per_mol": -85.9, "centre": "B6", "centre's_charge": 1.0, "centre's_neighbours": [{"atoms": "B6–O5", "group": "O(Si), which leaves", "length_ang": 1.483, "bond_order": 0.7, "charge": -0.83, "hydrogen_bonds_accepted": 1}, {"atoms": "B6–F7", "group": "F", "length_ang": 1.42, "bond_order": 0.72, "charge": -0.52, "hydrogen_bonds_accepted": 0, "angle_from_the_leaving_atom": 109}, {"atoms": "B6–F8", "group": "F", "length_ang": 1.433, "bond_order": 0.69, "charge": -0.52, "hydrogen_bonds_accepted": 0, "angle_from_the_leaving_atom": 108}, {"atoms": "B6–O9", "group": "OH", "length_ang": 1.442, "bond_order": 0.82, "charge": -0.79, "hydrogen_bonds_accepted": 1, "angle_from_the_leaving_atom": 108}], "other_changing_bonds": [{"atoms": "O5–H24", "length_ang": 1.26, "bond_order": 0.35}, {"atoms": "O12–H24", "length_ang": 1.165, "bond_order": 0.46}]}, {"point": "intermediate 2", "what": "an adduct", "molecules": "BSiH₄O₅F₂⁻ + NH₄⁺ + 3 H₂O", "free_energy_at_25_C_kJ_per_mol": {"ωB97M-V": -11.6, "PBE0-D3(BJ)": -17.6, "r²SCAN-D4": -24.7, "LC-ωPBE-D3(BJ)": -17.4, "ωB97M-V in C-PCM": -6.2}, "energy_without_thermal_terms_by_ωB97M-V_kJ_per_mol": -93.5, "centre": "B6", "centre's_charge": 1.02, "centre's_neighbours": [{"atoms": "B6–O5", "group": "OH(Si), which leaves", "length_ang": 1.518, "bond_order": 0.63, "charge": -0.76, "hydrogen_bonds_accepted": 0}, {"atoms": "B6–F7", "group": "F", "length_ang": 1.41, "bond_order": 0.74, "charge": -0.51, "hydrogen_bonds_accepted": 0, "angle_from_the_leaving_atom": 108}, {"atoms": "B6–F8", "group": "F", "length_ang": 1.418, "bond_order": 0.71, "charge": -0.51, "hydrogen_bonds_accepted": 0, "angle_from_the_leaving_atom": 106}, {"atoms": "B6–O9", "group": "OH", "length_ang": 1.432, "bond_order": 0.84, "charge": -0.79, "hydrogen_bonds_accepted": 1, "angle_from_the_leaving_atom": 107}]}, {"point": "held point 2", "what": "No clearly lower saddle was found for this part, in which B6–O5 breaks. So B3LYP-D4 held that bond at a series of lengths, and relaxed each structure from its neighbour, starting from an arrangement that the learned potential had searched for. This is that scan's highest point.", "scan's_lengths_ang": [1.53, 1.59, 1.74, 1.9, 2.07, 2.24, 2.4], "scan's_B3LYP-D4_energies_above_a_minimum_with_the_bond_whole_kJ_per_mol": [7.7, 7.3, 14.6, 24.7, 29.7, 31.1, 31.1], "free_energy_at_25_C_kJ_per_mol": {"ωB97M-V": 6.4, "PBE0-D3(BJ)": 1.3, "r²SCAN-D4": -8.5, "LC-ωPBE-D3(BJ)": 5.5, "ωB97M-V in C-PCM": 7.9}, "energy_without_thermal_terms_by_ωB97M-V_kJ_per_mol": -64.5, "centre": "B6", "centre's_charge": 1.1, "centre's_neighbours": [{"atoms": "B6–O5", "group": "OH(Si), which leaves", "length_ang": 2.401, "bond_order": 0.13, "charge": -0.89, "hydrogen_bonds_accepted": 0}, {"atoms": "B6–F7", "group": "F", "length_ang": 1.346, "bond_order": 0.84, "charge": -0.45, "hydrogen_bonds_accepted": 0, "angle_from_the_leaving_atom": 93}, {"atoms": "B6–F8", "group": "F", "length_ang": 1.348, "bond_order": 0.83, "charge": -0.45, "hydrogen_bonds_accepted": 0, "angle_from_the_leaving_atom": 91}, {"atoms": "B6–O9", "group": "OH", "length_ang": 1.342, "bond_order": 1.05, "charge": -0.77, "hydrogen_bonds_accepted": 1, "angle_from_the_leaving_atom": 98}]}, {"point": "the products' complex", "molecules": "SiH₄O₄ + BH₂O₂F₂⁻ + NH₄⁺ + 2 H₂O", "free_energy_at_25_C_kJ_per_mol": {"ωB97M-V": -69.2, "PBE0-D3(BJ)": -72.7, "r²SCAN-D4": -75.1, "LC-ωPBE-D3(BJ)": -73.9, "ωB97M-V in C-PCM": -67.0}, "energy_without_thermal_terms_by_ωB97M-V_kJ_per_mol": -154.8, "centre": "B6", "centre's_charge": 1.02, "centre's_neighbours": [{"atoms": "B6–O5", "group": "OH(Si), which leaves", "length_ang": 3.673, "bond_order": 0, "charge": -0.94, "hydrogen_bonds_accepted": 0}, {"atoms": "B6–F7", "group": "F", "length_ang": 1.432, "bond_order": 0.7, "charge": -0.53, "hydrogen_bonds_accepted": 0}, {"atoms": "B6–F8", "group": "F", "length_ang": 1.429, "bond_order": 0.71, "charge": -0.53, "hydrogen_bonds_accepted": 0}, {"atoms": "B6–O11", "group": "OH", "length_ang": 1.46, "bond_order": 0.77, "charge": -0.75, "hydrogen_bonds_accepted": 2}, {"atoms": "B6–O13", "group": "OH", "length_ang": 1.46, "bond_order": 0.76, "charge": -0.74, "hydrogen_bonds_accepted": 2}], "imaginary_modes_counted_as_real_per_cm": ["30i"]}], "barrier": {"at_25_C_kJ_per_mol": {"ωB97M-V": 82.7, "PBE0-D3(BJ)": 80.3, "r²SCAN-D4": 73.7, "LC-ωPBE-D3(BJ)": 87.1, "ωB97M-V in C-PCM": 82.0}, "range_over_the_methods_kJ_per_mol": 13.4, "that_range_as_percent_of_ωB97M-V's_barrier": 16, "by_ωB97M-V_it_runs": "from intermediate 1 to held point 2", "its_parts_by_ωB97M-V_kJ_per_mol": {"energy_in_a_vacuum": 37.9, "the_continuum": 57.0, "zero_point_energy": -8.0, "thermal_enthalpy": 1.4, "minus_T_times_entropy": -5.6}, "the_same_rise_by_the_structures'_B3LYP-D4_kJ_per_mol": 81.6}, "rates": [{"celsius": 25, "barrier_by_ωB97M-V_kJ_per_mol": 82.7, "log10_of_the_rate_per_second_with_1_mol_per_L_of_etchant": {"ωB97M-V": -1.7, "PBE0-D3(BJ)": -1.3, "r²SCAN-D4": -0.1, "LC-ωPBE-D3(BJ)": -2.5, "ωB97M-V in C-PCM": -1.6}}, {"celsius": 80, "barrier_by_ωB97M-V_kJ_per_mol": 82.1, "log10_of_the_rate_per_second_with_1_mol_per_L_of_etchant": {"ωB97M-V": 0.7, "PBE0-D3(BJ)": 1.1, "r²SCAN-D4": 2.0, "LC-ωPBE-D3(BJ)": 0.1, "ωB97M-V in C-PCM": 0.8}}], "net_reaction": {"about": "That bond's reaction with the neutral reagent, between separate molecules in the continuum with no explicit water, each at 1 mol/L but for water, which is pure. Against eight measured equilibria, ωB97M-V's net reactions are 28 kJ/mol (109%) too favourable for the four in which HF replaces a borate's OH, and 6 (47%) off on average for the rest.", "smiles": "O + O[Si](O)(O)OB(F)F >> OB(F)F + O[Si](O)(O)O", "free_energy_at_25_C_kJ_per_mol": {"ωB97M-V": -15.4, "PBE0-D3(BJ)": -16.2, "r²SCAN-D4": -16.0, "LC-ωPBE-D3(BJ)": -15.6, "CCSD(T)": -14.7, "ωB97M-V in C-PCM": -13.6}, "energy_without_thermal_terms_by_ωB97M-V_kJ_per_mol": -1.5}, "other_saddles_or_held_points": {"about": "These are the structures' own B3LYP-D4 energies, with no thermal terms, above the reactants' complex. None is on the paths above.", "list": [{"between": ["intermediate 1", "an adduct"], "is_a_saddle": true, "energy_kJ_per_mol": 10.1, "changing_bonds_ang": ["O–H 1.07", "O–H 1.41", "N–H 1.18"]}, {"between": ["the products' complex", "an adduct"], "is_a_saddle": true, "energy_kJ_per_mol": 12.5, "changing_bonds_ang": ["O–B 1.93"]}, {"between": ["the products' complex", "intermediate 1"], "is_a_saddle": true, "energy_kJ_per_mol": 15.1, "changing_bonds_ang": ["O–B 1.67", "O–H 1.06", "O–H 1.18", "O–H 1.25", "O–H 1.44"]}]}, "starts_in_the_search": 9549, "doubts": ["Some of these results are doubtful; see the notes after them."], "series": ["B–OSi(OH)₃, with OH or F on the centre, in which what changes is the number of F groups on the centre", "BF₂–OSi(OH)₃ with each etchant"], "structures_ang": {"the separate cluster": ["O -1.781 0.660 1.053", "Si -0.411 -0.077 0.591", "O 0.725 0.113 1.736", "O -0.546 -1.670 0.285", "O -0.028 0.740 -0.793", "B 0.957 0.749 -1.697", "F 0.916 1.581 -2.739", "F 2.023 -0.056 -1.617", "H -2.229 0.372 1.863", "H 1.533 -0.423 1.716", "H -1.158 -1.988 -0.396"], "the reactants' complex": ["O -0.260 -1.173 2.128", "Si -0.274 -1.525 0.528", "O 0.920 -0.944 -0.333", "O -0.387 -3.159 0.387", "O -1.730 -0.863 -0.025", "B -2.342 -0.795 -1.203", "F -3.386 0.025 -1.390", "F -1.995 -1.539 -2.265", "O -0.026 1.019 -1.868", "N -1.176 2.391 0.277", "O 2.550 0.826 0.772", "O 0.482 1.457 2.376", "O 2.057 -2.306 -2.331", "H -0.045 -0.238 2.362", "H -2.133 2.043 0.398", "H -1.052 -3.624 0.917", "H 0.679 1.925 3.201", "H 0.682 1.469 -2.352", "H -1.201 3.411 0.177", "H -0.603 2.132 1.112", "H -0.751 1.954 -0.581", "H 1.991 0.109 0.346", "H 3.290 0.362 1.190", "H 1.350 1.332 1.902", "H 1.609 -1.819 -1.583", "H 0.417 0.288 -1.349", "H 1.336 -2.758 -2.793"], "held point 1": ["O 0.015 -0.523 2.132", "Si -0.585 -1.275 0.802", "O 0.351 -1.237 -0.474", "O -0.944 -2.819 1.233", "O -2.048 -0.539 0.421", "B -2.828 0.461 0.812", "F -2.634 1.172 1.933", "F -3.908 0.805 0.093", "O 1.379 -3.418 -1.621", "N 2.552 0.270 -0.161", "O -0.929 2.491 -0.558", "O -0.282 0.538 -2.340", "O 0.860 1.974 1.401", "H 0.317 0.409 1.999", "H 1.734 -0.399 -0.327", "H -1.491 -2.963 2.020", "H -0.081 -0.186 -1.677", "H 0.964 -2.622 -1.186", "H 2.905 0.636 -1.051", "H 2.191 1.049 0.423", "H 3.313 -0.208 0.331", "H -0.867 3.353 -0.994", "H -0.719 1.823 -1.263", "H -1.048 0.222 -2.841", "H 0.202 2.263 0.713", "H 0.633 -3.993 -1.843", "H 0.949 2.714 2.020"], "intermediate 1": ["O -0.483 -0.307 -2.302", "Si -0.245 -1.619 -1.353", "O -0.810 -2.854 -2.281", "O 1.341 -1.925 -1.072", "O -0.974 -1.474 0.080", "B -2.186 -0.913 0.613", "F -2.712 -1.777 1.625", "F -3.199 -0.783 -0.392", "O 2.309 -0.312 0.902", "N 1.940 1.916 -0.770", "O -1.888 0.407 1.191", "O -0.872 1.935 -0.782", "O 0.397 0.344 2.684", "H -0.656 0.551 -1.844", "H -0.605 -3.758 -2.002", "H 1.753 -1.407 -0.337", "H 3.145 -0.490 1.358", "H 2.187 1.114 -0.142", "H 0.262 -0.302 3.394", "H 0.902 2.039 -0.769", "H 2.258 1.713 -1.724", "H -2.656 0.783 1.646", "H -1.306 1.481 -0.010", "H 2.397 2.772 -0.440", "H -1.476 2.637 -1.067", "H -0.458 0.358 2.182", "H 1.634 -0.128 1.612"], "saddle 1": ["O -1.455 1.829 1.179", "Si 0.023 1.604 0.490", "O 1.015 0.677 1.307", "O 0.514 3.155 0.222", "O -0.311 0.900 -1.016", "B 0.578 0.850 -2.203", "F -0.062 1.491 -3.297", "F 1.762 1.598 -1.900", "O 0.875 -0.531 -2.487", "N 2.239 -1.223 -0.095", "O -2.500 -0.785 1.524", "O -2.097 -0.739 -1.034", "O -0.132 -1.306 2.643", "H -1.950 1.023 1.428", "H 1.791 -0.453 0.514", "H 1.298 3.252 -0.338", "H -1.752 -1.582 -1.376", "H 1.346 -0.634 -3.327", "H 1.826 -1.148 -1.049", "H 2.044 -2.147 0.300", "H 3.254 -1.093 -0.150", "H -3.281 -1.156 1.961", "H -1.695 -1.098 2.028", "H -1.235 0.045 -1.054", "H -2.332 -0.883 -0.056", "H 0.331 -0.533 2.194", "H -0.093 -1.116 3.592"], "intermediate 2": ["O -1.526 1.740 1.101", "Si -0.015 1.613 0.489", "O 0.996 0.689 1.268", "O 0.412 3.175 0.228", "O -0.280 0.931 -1.087", "B 0.643 0.944 -2.293", "F -0.025 1.586 -3.355", "F 1.766 1.726 -1.925", "O 0.972 -0.419 -2.583", "N 2.051 -1.338 -0.123", "O -2.430 -0.809 1.612", "O -2.032 -0.888 -1.071", "O -0.050 -1.223 2.801", "H -1.968 0.901 1.369", "H 1.674 -0.531 0.477", "H 1.269 3.325 -0.197", "H -1.649 -1.729 -1.364", "H 1.456 -0.509 -3.417", "H 1.748 -1.169 -1.105", "H 1.672 -2.230 0.209", "H 3.074 -1.372 -0.077", "H -3.216 -1.071 2.115", "H -1.637 -1.082 2.149", "H -1.003 0.177 -1.126", "H -2.257 -1.011 -0.113", "H 0.374 -0.473 2.289", "H -0.017 -0.953 3.730"], "held point 2": ["O -0.757 2.279 1.365", "Si 0.260 1.261 0.551", "O -0.187 -0.241 0.852", "O 1.786 1.647 1.060", "O 0.272 1.599 -1.070", "B 2.087 0.590 -2.276", "F 2.513 1.768 -2.767", "F 1.218 -0.093 -3.048", "O 2.727 0.039 -1.233", "N -0.844 -1.180 3.198", "O 1.486 -2.023 -0.170", "O -1.992 0.821 -2.346", "O -2.210 -1.233 -0.564", "H -0.607 3.231 1.270", "H -0.600 -2.175 3.244", "H 2.488 1.249 0.515", "H -1.815 0.474 -3.233", "H 2.331 -0.827 -0.911", "H -0.351 -0.685 3.949", "H -1.854 -1.080 3.346", "H -0.561 -0.766 2.224", "H 0.796 -1.417 0.237", "H 1.006 -2.562 -0.817", "H -0.541 1.348 -1.583", "H -2.168 0.024 -1.783", "H -1.474 -0.872 0.011", "H -3.010 -1.175 -0.021"], "the products' complex": ["O -1.125 0.045 -1.852", "Si 0.166 -0.948 -1.995", "O 0.424 -1.258 -3.578", "O 1.551 -0.216 -1.495", "O -0.082 -2.337 -1.168", "B -1.878 -0.846 1.668", "F -1.850 -0.377 3.020", "F -3.073 -1.618 1.530", "O 1.782 -0.498 1.199", "N 0.375 1.983 1.074", "O -1.875 0.278 0.736", "O 1.351 2.564 -1.544", "O -0.700 -1.661 1.384", "H -1.476 0.152 -0.930", "H -0.325 -1.545 -4.121", "H 1.766 -0.331 -0.532", "H 2.488 -1.025 1.602", "H 1.089 1.312 1.402", "H -0.666 -2.433 1.968", "H -0.517 1.451 0.961", "H 0.685 2.359 0.152", "H -2.688 0.797 0.816", "H 2.221 2.992 -1.575", "H 0.255 2.742 1.751", "H 1.533 1.602 -1.642", "H -0.364 -2.211 -0.225", "H 0.934 -0.971 1.395"]}, "notes_on_the_results": {"doubts": ["The highest point of the climb is held point 2, and no saddle, so the barrier is only a rough one."]}, "run_times": ["search by a learned potential (OrbMol-v2) plus a model of solvation (27 atoms): 735 s on 32 vCPUs (AMD EPYC).", "convergence of saddles, with the descents to their ends, by B3LYP-D4 in C-PCM water, in PySCF, 6 runs (27 atoms): 471 to 832 s each on 8 vCPUs (AMD EPYC, Intel Xeon).", "relaxation of the lowest candidates by B3LYP-D4 in C-PCM water, in PySCF, 5 runs (27 atoms): 366 to 832 s each on 8 vCPUs (AMD EPYC, Intel Xeon).", "vibrations by B3LYP-D4 in C-PCM water, in PySCF, 11 runs (27 atoms): 917 to 1,312 s each on 16 vCPUs (AMD EPYC, Intel Xeon).", "def2-TZVPD single points in PySCF, in four functionals in SMD water, and in ωB97M-V also in C-PCM and a vacuum, 12 runs (27 atoms): 465 to 735 s each on 8 vCPUs (AMD EPYC, Intel Xeon).", "search by a learned potential (OrbMol-v2) plus a model of solvation, 4 runs (11 to 27 atoms): 91 to 1,128 s each on 16 vCPUs (AMD EPYC).", "relaxed scan of a bond by B3LYP-D4 in C-PCM water, in PySCF (27 atoms): 528 s on 8 vCPUs (AMD EPYC).", "relaxation of the lowest candidates by B3LYP-D4 in C-PCM water, in PySCF, 9 runs (3 to 16 atoms): 17 to 232 s each on 4 vCPUs (AMD EPYC).", "vibrations by B3LYP-D4 in C-PCM water, in PySCF, 6 runs (3 to 16 atoms): 7 to 268 s each on 4 vCPUs (AMD EPYC).", "def2-TZVPD single points in PySCF, in four functionals in SMD water, and in ωB97M-V also in C-PCM and a vacuum, 6 runs (3 to 16 atoms): 18 to 168 s each on 4 vCPUs (AMD EPYC, Intel Xeon).", "search by a learned potential (OrbMol-v2) plus a model of solvation, 3 runs (3 to 9 atoms): 10 to 208 s each on 4 vCPUs (AMD EPYC)."]}